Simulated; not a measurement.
{"title": "H₂(g) + Cl* → H* + HCl(g), at a surface C atom on otherwise H-covered 4H-SiC(000-1)", "sort": "exchange with a surface group", "process": "epitaxy on 4H-SiC from the vapour, or its doping, pretreatment or contamination", "equation": "H₂(g) + Cl* → H* + HCl(g)", "surface": "H-covered 4H-SiC(000-1): the face that ends in C. Each dangling bond bears H, except at the reacting site. The site is two neighbouring top atoms (C and C), of which the first bears Cl and the second H. The step takes place at the first of those two atoms. In the equation, * marks a group on the surface.", "molecules": ["hydrogen"], "series": [{"series": "exchange with a surface group, as the face changes (reaction: H₂(g) + Cl* → H* + HCl(g); crystal: 4H-SiC; cover of the other sites: H; other atom's group: H)", "what_changes": "the face", "here": "(000-1), at a surface C atom"}], "method": {"slab": "The slab has 8 atomic layers, and was built at the bulk's r²SCAN+rVV10 lattice constants. Its lowest two layers are held, as is the underside's ending of H. The top's reconstruction and cover were chosen, and weren't tested against others. For this record DFT relaxed all but the 36 held atoms of the slab's 120 (Si₄₈C₄₈H₂₃Cl), in a periodic cell of 10.65 by 10.65 Å at 120° (0.98 nm²) that is 25 Å high.", "dft": "Plane-wave PAW DFT in our DFT code, with a cutoff of 510 eV (around which the plane waves fade out), a 2×2 mesh of k-points shifted from Γ by 0.5 and 0.5 of a step, Gaussian smearing of 0.02 eV and a dipole correction. Each gas is one molecule in a box, at the same cutoff. Structures were converged on r²SCAN+rVV10's own forces, to 0.03 eV/Å unless a doubt says otherwise, by our optimiser, in which a learned potential only chooses the next point. Each energy is then a single point with a search for lower electronic states, magnetic ones included. The values in HSE06-D3(BJ), rev-vdW-DF2 and RPBE are such single points on r²SCAN+rVV10's structures, and not those methods' own minima or saddles. RPBE has no dispersion term, so can put a state that dispersion binds, as it does a large adsorbed molecule, far too high.", "search": "Paths were searched with the potential PET-MAD (PET-MAD-S 1.6, learned from r²SCAN without spin), with D3(BJ) added. From 1 choice of reacting atoms it relaxed 110 poses with the bonds half made, tried to climb from 17 of them to saddles, and drove the bonds from 10 other starts, and found 11 paths, repeats included. 4 of the lowest paths were then tried in DFT. The record gives one that runs downhill from the gas if there is one, and otherwise the lowest, preferring those without side reactions. Each saddle has a negative curvature in DFT, and was followed down on both sides. A lower path, or another reaction altogether, may exist. Any barrier between the gas and the path's start wasn't searched for in DFT.", "clusters": "A value “on a cluster” is the slab's in HSE06-D3(BJ), plus the named method's less HSE06-D3(BJ)'s on CH11ClSi3, which is cut from each structure around the reacting atoms, with H on its 9 cut bonds. A gas is its own cluster. Those runs are our DFT code's, all-electron and scalar-relativistic, with the functionals in x2c-TZVPPall with added diffuse functions, and with no counterpoise correction. CCSD(T) is on restricted Hartree–Fock orbitals, with a frozen core and frozen natural orbitals, in x2c-TZVPPall, and MP2 adds the step to x2c-QZVPPall with diffuse functions, without extrapolating. Whatever the cluster leaves out, such as most of a molecule's binding by dispersion, stays the hybrid's. As a test of the cut, the change from r²SCAN+rVV10 to HSE06-D3(BJ) in the barrier differs by 0.03 eV between cluster and slab, or 1% of that value.", "zero_point_terms": "They are harmonic, from the vibrations of 7 atoms at and around the reacting bonds, with all the others held. Each is for r²SCAN+rVV10's own states, and needn't suit a method whose value is between others.", "warnings": "The optimiser's points go through the program's interface for dynamics, which can warn of a trajectory's energy whenever the search jumps to an unrelated structure. A real change of electronic state at a given structure shows against its single point, and is then listed as a doubt."}, "known_errors": ["This sort of step hasn't been checked against measurements. Where 17 of our saddles' energies from the gas were set against experiments, mostly for small molecules on silicon and metals, r²SCAN+rVV10 was off by 0.38 eV on average (70% of their mean size), and too low in 16. On the same structures the error was 0.30 eV (55%) in rev-vdW-DF2, 0.28 eV (51%) in RPBE.", "In 94 random steps of this kind, a second search with two to four times the tries found a path more than 0.1 eV lower, or one with no barrier, in 6, where barriers averaged 1.0 eV. Six slower ones hadn't ended, and neither search can find a mechanism that wasn't among its routes.", "On our structures, mostly of non-metals, VASP's single points repeated 133 of r²SCAN+rVV10's barriers to 0.008 eV on average (1% of their mean size), and 159 reaction energies to 0.012 eV (1%). A finer k-mesh moved such values by under 0.01 eV on average (under 1%), and by 0.17 eV at most.", "Energies are electronic ones, extrapolated to no smearing, with no zero-point, thermal or entropy terms and no spin–orbit coupling. They hold for this slab and coverage, and the slab's size wasn't varied for this case."], "reacting_bonds": {"site_and_mechanism": "the two bonds swap partners", "bonds_to_form": ["H121–C6", "H122–Cl120"], "bonds_to_break": ["H121–H122", "C6–Cl120"]}, "outcome": "One saddle was found on the path.", "values": [{"quantity": "barrier", "definition": "The energy of the saddle less that of the path's start.", "eV": {"r²SCAN+rVV10": 2.67, "CCSD(T) on a cluster": null, "HSE06-D3(BJ)": 2.9, "rev-vdW-DF2": 2.54, "RPBE": 2.56, "ωB97M-V on a cluster": 3.14}, "agreement": "The slab's 3 methods with dispersion span 0.36 eV, or 13% of r²SCAN+rVV10's value.", "zero_point_term_to_add_eV": {"r²SCAN+rVV10": -0.02}}, {"quantity": "saddle's energy from the gas", "definition": "The energy of the saddle less that of the reactants apart. It's negative where the saddle lies below the gas's level.", "eV": {"r²SCAN+rVV10": 2.62, "CCSD(T) on a cluster": null, "HSE06-D3(BJ)": 2.83, "rev-vdW-DF2": 2.48, "RPBE": 2.57, "ωB97M-V on a cluster": 3.07}, "agreement": "The slab's 3 methods with dispersion agree on the sign, and span 0.35 eV, or 13% of r²SCAN+rVV10's value. RPBE, without dispersion, has the same sign as r²SCAN+rVV10.", "zero_point_term_to_add_eV": {"r²SCAN+rVV10": 0.04}}, {"quantity": "reverse barrier", "definition": "The energy of the saddle less that of the path's end.", "eV": {"r²SCAN+rVV10": 3.46, "CCSD(T) on a cluster": null, "HSE06-D3(BJ)": 3.73, "rev-vdW-DF2": 3.2, "RPBE": 3.46, "ωB97M-V on a cluster": 3.93}, "agreement": "The slab's 3 methods with dispersion span 0.53 eV, or 15% of r²SCAN+rVV10's value.", "zero_point_term_to_add_eV": {"r²SCAN+rVV10": -0.14}}, {"quantity": "adsorption energy", "definition": "The energy of the path's start less that of the reactants apart. It's negative where the gas binds, before it reacts. Only places near the reacting sites were searched.", "eV": {"r²SCAN+rVV10": -0.05, "CCSD(T) on a cluster": -0.07, "HSE06-D3(BJ)": -0.07, "rev-vdW-DF2": -0.06, "RPBE": 0.01, "ωB97M-V on a cluster": -0.07}, "agreement": "The slab's 3 methods with dispersion agree on the sign, and span 0.02 eV.", "zero_point_term_to_add_eV": {"r²SCAN+rVV10": 0.05}}, {"quantity": "reaction energy", "definition": "The energy of the products apart less that of the reactants apart. It's negative where the step releases energy. The surface after was relaxed from this path's end, and may not be in its lowest form.", "eV": {"r²SCAN+rVV10": -0.68, "CCSD(T) on a cluster": -0.67, "HSE06-D3(BJ)": -0.7, "rev-vdW-DF2": -0.57, "RPBE": -0.95, "ωB97M-V on a cluster": -0.68}, "agreement": "The slab's 3 methods with dispersion agree on the sign, and span 0.13 eV, or 19% of r²SCAN+rVV10's value. RPBE, without dispersion, has the same sign as r²SCAN+rVV10.", "zero_point_term_to_add_eV": {"r²SCAN+rVV10": 0.16}}, {"quantity": "reaction energy before anything leaves", "definition": "The energy of the path's end less that of the reactants apart.", "eV": {"r²SCAN+rVV10": -0.83, "CCSD(T) on a cluster": -0.84, "HSE06-D3(BJ)": -0.9, "rev-vdW-DF2": -0.71, "RPBE": -0.89, "ωB97M-V on a cluster": -0.86}, "agreement": "The slab's 3 methods with dispersion agree on the sign, and span 0.19 eV, or 23% of r²SCAN+rVV10's value. RPBE, without dispersion, has the same sign as r²SCAN+rVV10.", "zero_point_term_to_add_eV": {"r²SCAN+rVV10": 0.18}}, {"quantity": "desorption energy of what leaves", "definition": "The energy of the products apart less that of the path's end. It includes the surface's relaxation afterwards, and no barrier to it was searched for.", "eV": {"r²SCAN+rVV10": 0.15, "CCSD(T) on a cluster": 0.18, "HSE06-D3(BJ)": 0.2, "rev-vdW-DF2": 0.14, "RPBE": -0.05, "ωB97M-V on a cluster": 0.17}, "agreement": "The slab's 3 methods with dispersion agree on the sign, and span 0.06 eV, or 40% of r²SCAN+rVV10's value. RPBE, without dispersion, has the opposite sign to r²SCAN+rVV10.", "zero_point_term_to_add_eV": {"r²SCAN+rVV10": -0.02}}], "rate_constants": {"about": "log₁₀ of rates in s⁻¹ over one saddle at one site, by harmonic transition-state theory. Each takes its method's energies, and r²SCAN+rVV10's quantum vibrations of the atoms that the zero-point terms cover, with those under 50 cm⁻¹ raised to that. The spread is that of the methods with dispersion. It isn't the whole error, since tunnelling, other paths, anharmonic motion and the other atoms' entropy are left out. None is given where a barrier is too low for the theory, or from a molecule that the method binds by under 3kT. They haven't been checked against measurements, and aren't rates of growth or etching.", "tables": [{"of": "From the gas over the saddle. It's for a free site and an ideal gas at 1 Torr, and holds while adsorbed molecules mostly desorb again. None is given where they would mostly fill the site.", "rates": [{"celsius": 1100, "log10_per_second": {"r²SCAN+rVV10": -4.1, "HSE06-D3(BJ)": -4.8, "rev-vdW-DF2": -3.5, "RPBE": -3.9, "ωB97M-V on a cluster": -5.7}, "spread_in_decades": 2.2}, {"celsius": 1350, "log10_per_second": {"r²SCAN+rVV10": -2.5, "HSE06-D3(BJ)": -3.1, "rev-vdW-DF2": -2.1, "RPBE": -2.3, "ωB97M-V on a cluster": -3.9}, "spread_in_decades": 1.8}, {"celsius": 1600, "log10_per_second": {"r²SCAN+rVV10": -1.3, "HSE06-D3(BJ)": -1.9, "rev-vdW-DF2": -0.9, "RPBE": -1.2, "ωB97M-V on a cluster": -2.5}, "spread_in_decades": 1.6}]}]}, "notes": ["CCSD(T) on a cluster gave no energy for the saddle. Its T₁ diagnostic of 0.048 is too large for one reference to be trusted."], "states": {"about": "All of these are r²SCAN+rVV10's, unless a key names another method. An atom's number is its place in the cell, and a bonded neighbour is any atom within about 1.3 times the sum of the covalent radii, which at a saddle can be a mere contact. Energies count from the surface before the step, with any arriving gas far away. An imaginary wavenumber is from DFT's curvature along a direction that the optimiser's model gave, so its size is a lower limit. Stiff vibrations are the harmonic ones above 1300 cm⁻¹, of the atoms around the reacting bonds alone. A slab's gap and edges are those of the whole thin slab at its k-points, surface states and underside included, so they aren't the material's own. Those points omit Γ, so they can overstate even the slab's gap, and serve only to compare states. Where a molecule has no bound empty level, its LUMO is a state of its box. The dipole is the whole cell's, and is positive where its positive end is on top.", "in_order": [{"state": "the surface before the step", "is": "a minimum", "lengths_Å": {"C6–Cl120": 1.84}, "bonded_neighbours_Å": {"C6": "Cl120 1.84, Si20 1.89, Si17 1.89, Si16 1.89", "Cl120": "C6 1.84"}, "bader_charges_e": {"C6": -1.93, "Cl120": -0.34}, "gap_eV": {"r²SCAN+rVV10": 3.16, "HSE06-D3(BJ)": 3.76}, "band_edges_from_the_vacuum_eV": {"r²SCAN+rVV10": {"highest_filled": -4.65, "lowest_empty": -1.48}, "HSE06-D3(BJ)": {"highest_filled": -5.02, "lowest_empty": -1.27}}, "dipole_e_Å": 0.86}, {"state": "the arriving gas", "is": "a molecule of H₂", "lengths_Å": {"H121–H122": 0.74}, "stiff_vibrations_per_cm": [4431], "bonded_neighbours_Å": {"H121": "H122 0.74", "H122": "H121 0.74"}, "bader_charges_e": {"H121": 0.0, "H122": 0.0}, "homo_lumo_gap_eV": {"r²SCAN+rVV10": 10.91, "HSE06-D3(BJ)": 11.48}}, {"state": "the path's start", "is": "a minimum", "energy_eV": -0.05, "lengths_Å": {"H121–C6": 4.99, "H122–Cl120": 3.17, "H121–H122": 0.74, "C6–Cl120": 1.84}, "stiff_vibrations_per_cm": [4388], "bonded_neighbours_Å": {"C6": "Cl120 1.84, Si16 1.89, Si17 1.89, Si20 1.89", "Cl120": "C6 1.84", "H121": "H122 0.74", "H122": "H121 0.74"}, "bader_charges_e": {"C6": -1.93, "Cl120": -0.34, "H121": -0.01, "H122": 0.01, "sum over the atoms from the gas": 0.0}, "gap_eV": {"r²SCAN+rVV10": 3.16, "HSE06-D3(BJ)": 3.76}, "dipole_e_Å": 0.85}, {"state": "the saddle", "is": "a saddle", "energy_eV": 2.62, "lengths_Å": {"H121–C6": 2.23, "H122–Cl120": 2.03, "H121–H122": 0.79, "C6–Cl120": 3.31}, "angles_deg": {"H122–H121–C6": 89, "Cl120–C6–H121": 57, "H121–H122–Cl120": 169, "C6–Cl120–H122": 45}, "imaginary_wavenumber_per_cm": 738, "stiff_vibrations_per_cm": [3526], "bonded_neighbours_Å": {"C6": "Si20 1.85, Si16 1.86, Si17 1.86", "Cl120": "none", "H121": "H122 0.79", "H122": "H121 0.79"}, "bader_charges_e": {"C6": -2.01, "Cl120": -0.67, "H121": -0.14, "H122": 0.15}, "gap_eV": {"r²SCAN+rVV10": 0.6, "HSE06-D3(BJ)": 1.17}, "dipole_e_Å": 0.06}, {"state": "the path's end", "is": "a minimum", "energy_eV": -0.83, "lengths_Å": {"H121–C6": 1.1, "H122–Cl120": 1.28, "H121–H122": 2.01, "C6–Cl120": 4.06}, "stiff_vibrations_per_cm": [2884, 2978], "bonded_neighbours_Å": {"C6": "H121 1.10, Si17 1.88, Si16 1.88, Si20 1.88", "Cl120": "H122 1.28", "H121": "C6 1.10", "H122": "Cl120 1.28"}, "bader_charges_e": {"C6": -2.17, "Cl120": -0.32, "H121": -0.02, "H122": 0.3}, "gap_eV": {"r²SCAN+rVV10": 3.23, "HSE06-D3(BJ)": 3.81}, "dipole_e_Å": 0.88}, {"state": "the surface after the step", "is": "a minimum", "lengths_Å": {"H121–C6": 1.1}, "stiff_vibrations_per_cm": [2990], "bonded_neighbours_Å": {"C6": "H121 1.10, Si17 1.87, Si20 1.87, Si16 1.87", "H121": "C6 1.10"}, "bader_charges_e": {"C6": -2.19, "H121": 0.0}, "gap_eV": {"r²SCAN+rVV10": 3.24, "HSE06-D3(BJ)": 3.81}, "band_edges_from_the_vacuum_eV": {"r²SCAN+rVV10": {"highest_filled": -4.17, "lowest_empty": -0.93}, "HSE06-D3(BJ)": {"highest_filled": -4.54, "lowest_empty": -0.73}}, "dipole_e_Å": 1.12}, {"state": "the leaving gas", "is": "a molecule of HCl", "lengths_Å": {"H122–Cl120": 1.28}, "stiff_vibrations_per_cm": [2976], "bonded_neighbours_Å": {"Cl120": "H122 1.28", "H122": "Cl120 1.28"}, "bader_charges_e": {"Cl120": -0.29, "H122": 0.29}, "homo_lumo_gap_eV": {"r²SCAN+rVV10": 7.77, "HSE06-D3(BJ)": 8.29}}]}, "structures": {"about": "Positions in Å of the reacting groups and the atoms that hold them, with the vacuum along +z. The slab is periodic in its plane, so two bonded atoms may be printed a cell apart. The minima and saddles are r²SCAN+rVV10's.", "the path's start": "C6 3.55 3.07 15.62; Si16 4.45 1.52 15.04; Si17 1.75 3.07 15.04; Si20 4.45 4.63 15.04; Cl120 3.55 3.07 17.46; H121 2.01 -0.11 19.13; H122 2.31 0.49 18.83", "the saddle": "C6 3.55 3.07 15.38; Si16 4.47 1.50 15.04; Si17 1.73 3.08 15.04; Si20 4.47 4.66 15.11; Cl120 4.31 4.38 18.33; H121 3.00 2.11 17.32; H122 3.34 2.71 17.70", "the path's end": "C6 3.55 3.07 15.64; Si16 4.44 1.53 15.04; Si17 1.77 3.07 15.04; Si20 4.44 4.62 15.05; Cl120 4.46 4.66 19.26; H121 3.52 3.02 16.74; H122 4.30 4.36 18.02"}, "run_times": ["relaxations with the learned potential PET-MAD and D3(BJ) (120 atoms): 26 s on 8 vCPUs (Intel Xeon).", "search for the step's paths with the learned potential PET-MAD and D3(BJ) (122 atoms): 3,292 s on 16 vCPUs (Intel Xeon).", "r²SCAN+rVV10 relaxation in our DFT code, with the learned potential PET-MAD choosing the steps, 3 runs (120 to 122 atoms): 29 to 52 s each on 16 vCPUs (AMD EPYC).", "r²SCAN+rVV10 single point in our DFT code, with a search for lower electronic states, 6 runs (120 to 122 atoms): 62 to 214 s each on 16 vCPUs (AMD EPYC, Intel Xeon).", "r²SCAN+rVV10 relaxation of a molecule in our DFT code, with the learned potential PET-MAD choosing the steps, 2 runs (2 atoms): 15 to 22 s each on 8 vCPUs (AMD EPYC, AMD EPYC 9755).", "r²SCAN+rVV10 single point of a molecule in our DFT code, with a search for lower electronic states, 2 runs (2 atoms): 18 to 28 s each on 8 vCPUs (AMD EPYC, AMD EPYC 9755).", "r²SCAN+rVV10 search for saddles and their ends in our DFT code, with the learned potential PET-MAD choosing the steps (122 atoms): 1,137 s on 16 vCPUs (AMD EPYC).", "rev-vdW-DF2 single point of a molecule in our DFT code, with a search for lower electronic states, 2 runs (2 atoms): 9 to 26 s each on 8 vCPUs (AMD EPYC, AMD EPYC 9755).", "RPBE single point of a molecule in our DFT code, with a search for lower electronic states, 2 runs (2 atoms): 6 to 9 s each on 8 vCPUs (AMD EPYC, AMD EPYC 9755).", "HSE06-D3(BJ) single point of a molecule in our DFT code, with a search for lower electronic states, 2 runs (2 atoms): 9 to 20 s each on 8 vCPUs (AMD EPYC, AMD EPYC 9755).", "rev-vdW-DF2 single point in our DFT code, with a search for lower electronic states (120 atoms): 118 s on 16 vCPUs (Intel Xeon).", "RPBE single point in our DFT code, with a search for lower electronic states (120 atoms): 50 s on 16 vCPUs (Intel Xeon).", "HSE06-D3(BJ) single point in our DFT code, with a search for lower electronic states (120 atoms): 16 s on one H100.", "rev-vdW-DF2 single points on 4 structures in our DFT code, with a search for lower electronic states (122 atoms): 244 s on 16 vCPUs (AMD EPYC).", "RPBE single points on 4 structures in our DFT code, with a search for lower electronic states (122 atoms): 383 s on 16 vCPUs (Intel Xeon).", "HSE06-D3(BJ) single points on 4 structures in our DFT code, with a search for lower electronic states (122 atoms): 1,990 s on 16 vCPUs (Intel Xeon).", "r²SCAN+rVV10 force constants by finite differences in our DFT code, 5 runs (120 to 122 atoms): 277 to 445 s each on 16 vCPUs (AMD EPYC, Intel Xeon).", "r²SCAN+rVV10 force constants by finite differences in our DFT code, 2 runs (2 atoms): 22 to 56 s each on 8 vCPUs (AMD EPYC, AMD EPYC 9755).", "single points of a molecule or a capped cluster in HSE06-D3(BJ), ωB97M-V, r²SCAN+rVV10, in a triple-zeta basis, in our DFT code, 7 runs (2 to 16 atoms): 3 to 28 s each on 8 vCPUs (AMD EPYC, AMD EPYC 9755).", "CCSD(T) of a molecule or a capped cluster in a triple-zeta basis, with MP2 in a quadruple-zeta one, in our DFT code, 7 runs (2 to 16 atoms): 4 to 125 s each on 8 vCPUs (AMD EPYC, AMD EPYC 9755)."]}